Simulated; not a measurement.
{"formula": "BaCeMnN4", "space_group": "P2_1/m", "property": "relaxed structure and formation energy", "method": {"name": "r²SCAN", "program": "dft", "known_error": "On magnetic metals in our tests, it missed measured formation enthalpies by 0.08 eV per atom and volumes by 2% on average. Its competing phases and elements may have used any of our builds. Put on one zero, their energies agreed within 0.13 meV per atom in nine of ten, but about one magnetic run in fifty ended in another state."}, "notes": ["A learned potential took the relaxation's first steps, and DFT finished it. No distortion of lower symmetry was looked for, except any that an order of spins or orbitals brings, so the crystal may be unstable against one.", "The hull is built from a list of measured and predicted phases of these elements, in the same method. Most of those were relaxed by a learned potential and then loosely by DFT, which in a few left the potential's cell as it was.", "In our tests the cohesive energies of 22 transition metals missed by 0.4 eV per atom on average, and a compound carries its elements' errors in proportion.", "A label such as N1 counts that element's sites, in the structure's order.", "Our list of phases has no other structure of this formula, so none was compared.", "r²SCAN leaves the 4f electron of trivalent Ce at the Fermi level, which can make an insulator a metal. A partly filled 4f shell has several states in r²SCAN, and a calculation can end in one that is up to 0.1 eV per atom above the lowest.", "r²SCAN can give a metal moments that are too large, or that the real one lacks, and can choose the wrong order.", "The moment on Ce is the spin alone, without the orbital moment, which opposes the spin and is usually larger."], "caution": "Some of these results are doubtful; see the notes after them.", "values": {"formation_energy_eV_per_atom": -0.95, "energy_above_hull_meV_per_atom": 93, "cohesive_energy_eV_per_atom": 5.01, "band_gap_eV": 0.0, "states_at_fermi_level_per_eV_per_atom": 0.29, "unenhanced_sommerfeld_coefficient_mJ_per_K2_per_mol_of_atoms": 0.68, "density_g_per_cm3": 5.68, "volume_Å3_per_atom": 16.23, "magnetic_order": "ferromagnetic", "kind_of_order_is_decided_in_this_method": false, "net_moment_μB_per_formula_unit": 1.0, "dimensions_of_bonding": 3, "is_polar": false, "nearest_neighbours_Å": {"Mn–N": 1.68, "Ce–N": 2.38, "Ba–N": 2.84}, "neighbours": {"Ba": "8 N at 2.84 to 3.10 Å", "Ce": "8 N (6 at 2.38 to 2.56 and 2 at 2.95 Å), 4 Mn (1 at 3.00, 1 at 3.05 and 2 at 3.23 Å), 2 Ba at 3.64 and 3.78 Å and 2 Ce at 3.79 Å [1 more N at 3.57 Å]", "Mn": "4 N (1 at 1.68, 2 at 1.70 and 1 at 1.71 Å) and 4 Ce (1 at 3.00, 1 at 3.05 and 2 at 3.23 Å) [MnN₄ tetrahedron, angles 104 to 114°]", "N1": "1 Mn at 1.68 Å, 3 Ce (1 at 2.41 and 2 at 2.95 Å) and 1 Ba at 2.86 Å", "N2": "1 Mn at 1.71 Å, 1 Ce at 2.38 Å and 3 Ba (2 at 2.93 and 1 at 2.96 Å)", "N3": "1 Mn at 1.70 Å, 2 Ce at 2.39 and 2.56 Å and 2 Ba at 2.84 and 3.10 Å"}, "shortest_distances_of_other_pairs_Å": {"Ba–Mn": 3.41}, "lowest_mixture_of_other_formulas": [{"formula": "Ce3Mn2N6", "space_group": "I4/mmm", "share_of_atoms": 0.524, "formation_energy_eV_per_atom": -1.323, "structure_is_from": "Alexandria"}, {"formula": "BaN2", "space_group": "C2/c", "share_of_atoms": 0.286, "formation_energy_eV_per_atom": -0.68, "structure_is_from": "the Materials Project"}, {"formula": "BaMnN2", "space_group": "Cmce", "share_of_atoms": 0.191, "formation_energy_eV_per_atom": -0.817, "structure_is_from": "the Materials Project"}], "energy_above_that_mixture_meV_per_atom": 93}, "structure": {"cell": {"a": 5.8, "b": 5.537, "c": 7.398, "beta": 106.96}, "sites": [["Ba", "2e", 0.2197, 0.25, 0.4274], ["Ce", "2e", 0.2671, 0.25, 0.9475], ["Mn", "2e", 0.7265, 0.25, 0.8259], ["N", "2e", 0.908, 0.25, 0.0484], ["N", "2e", 0.9127, 0.25, 0.685], ["N", "4f", 0.4625, 0.5085, 0.2057]], "relaxed_in": "r²SCAN", "before_relaxation": {"source": "a calculated one from the Alexandria database", "space_group": "P2_1/m", "cell": {"a": 5.84, "b": 5.576, "c": 7.444, "beta": 106.69}, "sites": [["Ba", "2e", 0.2196, 0.25, 0.4253], ["Ce", "2e", 0.2692, 0.25, 0.9461], ["Mn", "2e", 0.7293, 0.25, 0.8277], ["N", "2e", 0.9126, 0.25, 0.0502], ["N", "2e", 0.9156, 0.25, 0.6845], ["N", "4f", 0.4619, 0.508, 0.2015]]}}, "notes_on_the_results": {"notes": ["The states at the Fermi level are averaged over about 0.1 eV. Its bands overlap so little that this average may be what gives it most of them, so they and the Sommerfeld coefficient are only rough.", "Through its 8 N, Ba shares faces with 2 Ce, edges with 4 Ba, 2 Ce and 3 Mn, and corners with 2 Ba, 4 Ce and 2 Mn. Through its 8 N, Ce shares faces with 2 Ba, edges with 2 Ba, 4 Ce and 4 Mn, and corners with 4 Ba and 2 Ce. Through its 4 N, Mn shares edges with 3 Ba and 4 Ce, and corners with 2 Ba.", "The formation energy is relative to bcc Ba, fcc Ce, antiferromagnetic δ-Mn (lower in r²SCAN than its usual form) and N₂ molecules.", "The magnetic order is undecided, since the lowest states are too close to rank with confidence.", "It has no gap, as the valence and conduction bands overlap, by at least 0.20 eV.", "Without a U, r²SCAN may turn an insulating nitride with moments into a metal: in our tests HSE06 opened a gap of over 0.3 eV in 12 of 40 such metals."]}, "run_times": {"relaxation_and_ground_state": ["The learned potential PET-OMat, first guess at the structure, which DFT may not use (14 atoms): 8 s on 4 vCPUs (AMD EPYC).", "r²SCAN single point (14 atoms, 36 k-points, spin-polarised): 19 s on 4 vCPUs (Intel Xeon).", "r²SCAN single point, 41 runs: from 13 s (14 atoms, 192 k-points, spin-polarised, light settings) to 90 s (28 atoms, 210 k-points, spin-polarised) on 16 vCPUs (Intel Xeon), summing to 24 min.", "r²SCAN relaxation (14 atoms, 160 k-points, spin-polarised, 6 steps): 42 s on 16 vCPUs (Intel Xeon).", "r²SCAN single point with band energies, 5 runs (14 atoms, 420 k-points, spin-polarised): from 41 s (bands at 15 k-points) to 54 s (bands at 30 k-points) on 16 vCPUs (Intel Xeon), summing to 4.0 min.", "Together these used 7.6 vCPU-hours."]}}